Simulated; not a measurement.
{"formula": "Nb2Ir2SnSi", "space_group": "Pm", "property": "relaxed structure and formation energy", "method": {"name": "r²SCAN", "program": "dft", "known_error": "On alloys and other crystals with few anions or none in our tests, it missed measured formation enthalpies by 0.05 eV per atom and volumes by 1.5% on average. Its competing phases and elements may have used any of our builds. Put on one zero, their energies agreed within 0.13 meV per atom in nine of ten, but about one magnetic run in fifty ended in another state."}, "notes": ["A learned potential took the relaxation's first steps, and DFT finished it. No distortion of lower symmetry was looked for, except any that an order of spins or orbitals brings, so the crystal may be unstable against one.", "The values with spin–orbit coupling rest on a further run, with no atom moved. All the others leave it out.", "The hull is built from a list of measured and predicted phases of these elements, in the same method. Most of those were relaxed by a learned potential and then loosely by DFT, which in a few left the potential's cell as it was.", "In our tests the cohesive energies of 22 transition metals missed by 0.4 eV per atom on average, and a compound carries its elements' errors in proportion.", "A label such as Nb1 counts that element's sites, in the structure's order.", "The formation energy is relative to bcc Nb, fcc Ir, grey Sn and diamond Si.", "Our list of phases has no other structure of this formula, so none was compared.", "In an intermetallic compound, boride, carbide or silicide of a transition metal, the gap in r²SCAN can be too wide as well as too narrow."], "structure": {"cell": {"a": 10.498, "b": 4.282, "c": 10.522, "beta": 109.45}, "sites": [["Nb", "1a", 0, 0, 0], ["Nb", "1a", 0.2432, 0, 0.7534], ["Nb", "1a", 0.4925, 0, 0.4867], ["Nb", "1a", 0.7508, 0, 0.2469], ["Nb", "1b", 0.1212, 0.5, 0.3643], ["Nb", "1b", 0.3693, 0.5, 0.1213], ["Nb", "1b", 0.6265, 0.5, 0.8762], ["Nb", "1b", 0.8677, 0.5, 0.621], ["Ir", "1a", 0.0012, 0, 0.2412], ["Ir", "1a", 0.2409, 0, 0.9995], ["Ir", "1a", 0.497, 0, 0.7476], ["Ir", "1a", 0.7358, 0, 0.4866], ["Ir", "1b", 0.1182, 0.5, 0.6341], ["Ir", "1b", 0.3682, 0.5, 0.3593], ["Ir", "1b", 0.6334, 0.5, 0.1306], ["Ir", "1b", 0.8802, 0.5, 0.8806], ["Sn", "1a", 0.498, 0, 0], ["Sn", "1a", 0.7474, 0, 0.7458], ["Sn", "1a", 0.9966, 0, 0.4961], ["Sn", "1b", 0.3682, 0.5, 0.6186], ["Si", "1a", 0.2462, 0, 0.2438], ["Si", "1b", 0.1199, 0.5, 0.8749], ["Si", "1b", 0.6211, 0.5, 0.3676], ["Si", "1b", 0.8748, 0.5, 0.1221]], "relaxed_in": "r²SCAN", "before_relaxation": {"source": "a calculated one from the Open Quantum Materials Database", "space_group": "Pm", "cell": {"a": 10.559, "b": 4.306, "c": 10.587, "beta": 109.45}, "sites": [["Nb", "1a", 0, 0, 0], ["Nb", "1a", 0.2434, 0, 0.7536], ["Nb", "1a", 0.4923, 0, 0.4864], ["Nb", "1a", 0.7512, 0, 0.2471], ["Nb", "1b", 0.1212, 0.5, 0.3641], ["Nb", "1b", 0.3693, 0.5, 0.1211], ["Nb", "1b", 0.6269, 0.5, 0.8766], ["Nb", "1b", 0.8678, 0.5, 0.6209], ["Ir", "1a", 0.0012, 0, 0.2409], ["Ir", "1a", 0.2408, 0, 0.9995], ["Ir", "1a", 0.4972, 0, 0.7478], ["Ir", "1a", 0.7357, 0, 0.4864], ["Ir", "1b", 0.1184, 0.5, 0.6346], ["Ir", "1b", 0.3681, 0.5, 0.359], ["Ir", "1b", 0.6337, 0.5, 0.1311], ["Ir", "1b", 0.8805, 0.5, 0.8809], ["Sn", "1a", 0.4981, 0, 0.0002], ["Sn", "1a", 0.7477, 0, 0.7457], ["Sn", "1a", 0.9969, 0, 0.496], ["Sn", "1b", 0.3684, 0.5, 0.6183], ["Si", "1a", 0.2463, 0, 0.2438], ["Si", "1b", 0.1202, 0.5, 0.8753], ["Si", "1b", 0.6209, 0.5, 0.3677], ["Si", "1b", 0.8749, 0.5, 0.1223]]}}, "values": {"formation_energy_eV_per_atom": -0.724, "energy_above_hull_meV_per_atom": 68, "cohesive_energy_eV_per_atom": 6.56, "band_gap_eV": 0.73, "gap_is_direct": false, "least_direct_gap_eV": 1.04, "density_g_per_cm3": 10.68, "volume_Å3_per_atom": 18.58, "magnetic_order": "none", "formation_energy_with_spin_orbit_eV_per_atom": -0.721, "band_gap_with_spin_orbit_eV": 0.72, "least_direct_gap_with_spin_orbit_eV": 0.96, "dimensions_of_bonding": 3, "is_polar": true, "nearest_neighbours_Å": {"Nb–Ir": 2.51, "Ir–Si": 2.53, "Ir–Sn": 2.64}, "neighbours": {"Nb1": "4 Ir (2 at 2.53 and 2 at 2.59 Å), 5 Si (1 at 2.97, 2 at 3.00 and 2 at 3.01 Å) and 1 Sn at 3.08 Å", "Nb2": "4 Ir (3 at 2.60 and 1 at 2.69 Å), 2 Si at 3.00 Å and 4 Sn (1 at 3.04, 1 at 3.06 and 2 at 3.09 Å)", "Nb3": "4 Ir (1 at 2.55, 2 at 2.63 and 1 at 2.73 Å), 3 Si (1 at 2.97 and 2 at 3.02 Å) and 3 Sn (2 at 3.07 and 1 at 3.12 Å)", "Nb4": "4 Ir (2 at 2.57, 1 at 2.58 and 1 at 2.65 Å), 2 Sn at 3.00 and 3.03 Å and 4 Si (2 at 3.02 and 2 at 3.03 Å)", "Nb5": "4 Ir (2 at 2.60, 1 at 2.61 and 1 at 2.85 Å), 3 Si (1 at 2.97 and 2 at 3.00 Å) and 3 Sn (1 at 3.04 and 2 at 3.07 Å)", "Nb6": "4 Ir (1 at 2.51, 2 at 2.63 and 1 at 2.74 Å), 4 Si (2 at 3.00, 1 at 3.01 and 1 at 3.02 Å) and 2 Sn at 3.03 Å", "Nb7": "4 Ir at 2.65 Å, 1 Si at 3.00 Å and 5 Sn (4 at 3.04 and 1 at 3.13 Å)", "Nb8": "4 Ir (1 at 2.59, 2 at 2.68 and 1 at 2.69 Å), 4 Sn (2 at 3.00 and 2 at 3.05 Å) and 2 Si at 3.04 and 3.07 Å", "Ir1, Ir2 and Ir6": "4 Nb at 2.51 to 2.65 Å, 3 Si at 2.55 to 2.63 Å and 1 Sn at 2.70 to 2.73 Å", "Ir3": "4 Sn (1 at 2.64 and 3 at 2.65 Å) and 4 Nb (2 at 2.65, 1 at 2.69 and 1 at 2.73 Å)", "Ir4, Ir7 and Ir8": "4 Nb at 2.55 to 2.74 Å, 2 Si at 2.54 to 2.57 Å and 2 Sn at 2.68 to 2.71 Å", "Ir5": "1 Si at 2.53 Å, 4 Nb (1 at 2.59, 2 at 2.60 and 1 at 2.85 Å) and 3 Sn (2 at 2.66 and 1 at 2.68 Å)", "Sn1, Sn2, Sn3 and Sn4": "4 Ir at 2.64 to 2.73 Å and 6 Nb at 3.00 to 3.13 Å", "Si1, Si2, Si3 and Si4": "4 Ir at 2.53 to 2.63 Å and 6 Nb at 2.97 to 3.07 Å"}, "lowest_mixture_of_other_formulas": [{"formula": "NbIrSi", "space_group": "Pnma", "share_of_atoms": 0.5, "formation_energy_eV_per_atom": -0.933, "structure_is_from": "the Materials Project"}, {"formula": "NbIrSn", "space_group": "F-43m", "share_of_atoms": 0.5, "formation_energy_eV_per_atom": -0.651, "structure_is_by_analogy": true}], "energy_above_that_mixture_meV_per_atom": 68}, "notes_on_the_results": {"notes": ["No moments survive from a start with parallel spins.", "The band gap is indirect, from the zone-boundary point k = (0.5, 0.5, −0.5) to the zone-boundary point k = (0, 0.5, 0). The least direct gap lies at Γ. Here k is in the reciprocal axes of the conventional cell."]}, "run_times": {"relaxation_and_ground_state": ["The learned potential PET-MAD, first guess at the structure, which DFT may not use (24 atoms): 13 s on 4 vCPUs (AMD EPYC).", "r²SCAN single point, 3 runs (24 atoms): from 39 s (84 k-points) to 52 s (128 k-points) on 16 vCPUs (Intel Xeon), summing to 2.2 min.", "r²SCAN single point (24 atoms, 24 k-points): 40 s on 4 vCPUs (Intel Xeon).", "r²SCAN relaxation (24 atoms, 48 k-points, 5 steps): 24 s on 16 vCPUs (AMD EPYC).", "r²SCAN single point with band energies, 3 runs (24 atoms, 60 k-points): from 41 s (bands at 55 k-points) to 68 s (bands at 117 k-points) on 16 vCPUs (Intel Xeon), summing to 2.6 min.", "r²SCAN+SOC single point with band energies (24 atoms, 24 k-points, bands at 12 k-points): 40 s on 16 vCPUs (AMD EPYC).", "Together these used 98 vCPU-minutes."]}}